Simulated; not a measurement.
{"reaction": "[Ce(H₂O)₈]³⁺ + C₇H₅O₂⁻ ⇌ [Ce(C₇H₅O₂)(H₂O)₇]²⁺ + H₂O", "what": "Binding of C₇H₅O₂⁻, to give Ce(III) with 1 × benzoate, at a net charge of +2", "ligand": {"name": "benzoate", "as_a_neutral_molecule": "C₇H₆O₂", "SMILES_without_its_movable_protons,_and_with_its_donors_numbered": "[O-:1]C(c1ccccc1)=[O:2]"}, "about": "An equilibrium in water at 25 °C and infinite dilution, of the sort that decides what wet etches, cleans and polishes dissolve and keep in solution. A complex here has one central atom, and is given in its lowest form found, with whatever number of bound waters that has. Ions and ligands are crossed to fill series, so many of these species would really precipitate, polymerise or react further, or form too slowly to be seen, and none of that is considered.", "series": ["Binding of C₇H₅O₂⁻, to give M(III) with 1 × benzoate, at a net charge of +2", "Binding of L, with a charge of −1, to give Ce(III) with 1 × L, at a net charge of +2", "Binding of C₇H₅O₂⁻, to give Ce(III) with n × benzoate, at a net charge of +3 − n"], "method": {"solvent": "There are two models of the water, both inside a continuum. The fuller one gives each solute 12 explicit outer waters, beyond any that are bound to its centre. The other has no outer waters. The continuum has no hydrogen bonds, and hydrates small or highly charged ions too weakly, so without outer waters a reaction that neutralises charge is often too favourable by many powers of ten.", "structures": "The learned potential OrbMol-v2, with a cheap continuum and corrections from DFT, searched the number of bound waters, the donors, the protons' places, the shape and the conformation. The lowest forms were then relaxed in B3LYP-D4 by PySCF, in C-PCM water with SMD's radii, with def2-SVP on H to F, def2-TZVP on heavier atoms (less the main groups' f functions), and diffuse functions on N, chalcogens and halogens. They were ranked by their free energy in ωB97M-V, the main method, less 8 kJ/mol for each bound water, which is our estimate of its gain from outer waters. The lowest was given outer waters, as were any close second and any likely form with one or two more bound waters, which may last only among outer ones. The lowest of those was then taken, by that method and the potential's vibrations, or by DFT's own where those were in doubt. It's used in every method. The model with no outer waters uses the form from which that cluster was begun, which needn't be its own lowest. Except under its clusters, a species is described below as it is with no outer waters.", "outer_waters": "The learned potential searched about 250 arrangements of the outer waters on that form, and B3LYP-D4 relaxed the whole of the likeliest cluster in which the solute keeps its protons and ligands. Its vibrations are from one-sided differences of DFT's forces, less the potential's estimate of their anharmonic error. A solute X has the chemical potential of X(H₂O)₁₂, less that of (H₂O)₁₂ at a twelfth of the liquid's concentration. One minimum so stands for the liquid's many arrangements. Bound waters may come off as it relaxes, which leaves more than 12 outer ones, and those further ones are subtracted at water's own chemical potential. The solute's conformation isn't searched again among the waters, so it may keep an inner hydrogen bond that they would really open. A free ligand, or an ion with only water's ligands, usually has the mean of two or three independent searches. Any CCSD(T) value with outer waters is ωB97M-V's, plus what CCSD(T) changes in the reaction without them, in which each proton is for this counted as H₃O⁺ less H₂O. There is none if a species has another form among the waters.", "free_energies": "All methods share the terms for nuclear motion: a rigid rotor with B3LYP-D4's unscaled harmonic vibrations, from differences of its forces, with Grimme's free-rotor entropy for modes under about 100 cm⁻¹. Small imaginary wavenumbers, which waters' nearly free turns often give, count as real. The terms include the spin's multiplicity and the symmetry number, which for a complex and its clusters is that of its donors on the nearest ideal polyhedron, halved if it's chiral and its ligand isn't. A linear complex has the whole molecule's, if that is larger. Other forms, conformers and orbital degeneracy aren't counted. Solutes are at 1 mol/L, and water is the pure liquid.", "stand_ins": "So it searched again, with a closed-shell element standing in for the centre, for the forms and outer waters of [Ce(H₂O)₈]³⁺, and for the forms and outer waters of [Ce(C₇H₅O₂)(H₂O)₇]²⁺. DFT relaxed both results with the real element, and the second was taken if it was clearly lower or a new form.", "energies": "Final energies are single points by PySCF, in the def2-TZVPD basis with density fitting, in SMD's continuum of water at 25 °C, with SMD18's radii for Br and I and at least 2 Å for each metal. Elements past Kr have def2's scalar-relativistic core potentials, and there is no other relativity, no spin–orbit coupling and no counterpoise correction. The second continuum is C-PCM, with 1.2 times the van der Waals radii (1.32 Å for H, and at least 2.4 Å for metals) and no surface tensions. The values in a vacuum are on the same structures. There most ions with two or more negative charges don't bind their last electrons, which only the basis holds in. Ce has def2-TZVP, with no diffuse functions. Open shells are unrestricted. Several fillings of the centre's open shell were tried where its levels lie close. ", "water": "With outer waters, a water molecule's chemical potential is the step from (H₂O)₁₂ to (H₂O)₁₃, by the means of about 16 searches of each. Without them, it's that of one molecule in the continuum, at 55.34 mol/L.", "properties": "Charges, spins and Wiberg's bond orders are of ωB97M-V's orbitals in SMD, in intrinsic atomic orbitals that are built on the free atoms' Hartree–Fock orbitals. The frontier levels are that calculation's too, where the lowest empty one is often a diffuse state, and the dipole is about the centre of mass.", "tests": "Of 464 species that were searched again with twice the starts, 13 came out over 14 kJ/mol lower with outer waters, which is 2.5 powers of ten in a constant, and 13 as much higher. The largest fall was 25 kJ/mol. Of 925 searches of outer waters on ions that had several, 1 ended over 25 kJ/mol above their middle one, or the lower of two. Such a stray is left out, but wouldn't be noticed in a complex with a ligand, which nearly always has only one. In 189 reactions with no outer waters, ωB97M-V/def2-QZVPPD was 2.9 kJ/mol from the main method on average (4.2% of their free energies' mean size). In 189 reactions with no outer waters, ωB97M-V by Psi4 was 0.9 kJ/mol from the main method on average (1.3% of their free energies' mean size).", "runs": "The runs below include those on rival forms, whose warnings needn't apply to the forms that are used."}, "results": [{"model": "with 12 outer waters", "equation": "[Ce(H₂O)₈]³⁺ + C₇H₅O₂⁻ ⇌ [Ce(C₇H₅O₂)(H₂O)₇]²⁺ + H₂O", "known_error": "Against 553 binding constants that were measured, or follow from measured constants, ωB97M-V's values with 12 outer waters were 2.5 powers of ten off on average (50% of their mean size), with a mean error of +1.8. The other methods' average misses were: PBE0-D3(BJ) 3.3, r²SCAN-D4 2.9, CCSD(T) 2.5 (on 131). Between like-charged cases that differ only in the ion or the ligand, the 2741 changes were off by 67% of their measured mean size, and 92% of the 1754 of a power of ten or more had the right sign. Within one oxidation state, the 2708 changes were off by 67% of their measured mean size, and 92% of the 1736 of a power of ten or more had the right sign. The check of ωB97M-V, whose marks were 2 powers of ten, 50% and 85%, was missed. For the 270 with a ligand that we class, like this one, as binding by one donor, the mean error was +0.3, with a standard deviation of 1.9. For the 51 with this case's charges, the mean error was +0.3, with a standard deviation of 2.1. For the 12 with this ion, the mean error was +1.8, with a standard deviation of 2.0. For the 5 with this ligand, the mean error was +3.1, with a standard deviation of 1.0.", "scatter": "Independent searches of one solute's outer waters scatter by about 6 kJ/mol, which here is a standard deviation of about 1.4 in the value.", "log₁₀ K of binding": {"ωB97M-V": 5.8, "PBE0-D3(BJ)": 3.9, "r²SCAN-D4": 5.2}, "agreement": "The 3 methods agree in sign, and span 1.9, or 33% of ωB97M-V's value. They share the structures and the model of the water, whose errors aren't in that spread."}, {"model": "with no outer waters", "equation": "[Ce(H₂O)₈]³⁺ + C₇H₅O₂⁻ ⇌ [Ce(C₇H₅O₂)(H₂O)₇]²⁺ + H₂O", "known_error": "Against 553 binding constants that were measured, or follow from measured constants, ωB97M-V's values with no outer waters were 9.3 powers of ten off on average (185% of their mean size), with a mean error of +9.3. The other methods' average misses were: PBE0-D3(BJ) 10.0, r²SCAN-D4 10.1, LC-ωPBE-D3(BJ) 10.4, CCSD(T) 9.1 (on 188). Between like-charged cases that differ only in the ion or the ligand, the 2741 changes were off by 121% of their measured mean size, and 93% of the 1754 of a power of ten or more had the right sign. Within one oxidation state, the 2708 changes were off by 120% of their measured mean size, and 93% of the 1736 of a power of ten or more had the right sign. The check of ωB97M-V, whose marks were 2 powers of ten, 50% and 85%, was missed. For the 270 with a ligand that we class, like this one, as binding by one donor, the mean error was +6.9, with a standard deviation of 5.1. For the 51 with this case's charges, the mean error was +10.5, with a standard deviation of 5.4. For the 12 with this ion, the mean error was +8.8, with a standard deviation of 4.4. For the 5 with this ligand, the mean error was +6.7, with a standard deviation of 2.5.", "log₁₀ K of binding": {"ωB97M-V": 6.8, "PBE0-D3(BJ)": 6.0, "r²SCAN-D4": 7.7, "LC-ωPBE-D3(BJ)": 5.9}, "agreement": "The 4 methods agree in sign, and span 1.8, or 26% of ωB97M-V's value. They share the structures and the model of the water, whose errors aren't in that spread.", "in_another_continuum": {"ωB97M-V in C-PCM": 15.2}}], "free_energy's_parts_kJ_per_mol": {"ωB97M-V energy in a vacuum": -1245.1, "ωB97M-V SMD solvation": 1176.9, "B3LYP-D4 nuclear motion, with spin and symmetry": 29.3, "total with no outer waters": -39.0, "ωB97M-V change to the model with outer waters": 6.0, "total with 12 outer waters": -33.0}, "species": [{"species": "[Ce(H₂O)₈]³⁺", "spin": "doublet", "spins_tried": ["doublet"], "ωB97M-V_⟨S²⟩": 0.75, "coordination_number": 8, "shape": "square antiprismatic", "bonds_to_the_centre": [{"donor": "H₂O", "B3LYP-D4_lengths_Å": [2.553, 2.557, 2.558, 2.562, 2.57, 2.571, 2.587, 2.587], "ωB97M-V_bond_orders": [0.32, 0.32, 0.32, 0.32, 0.31, 0.31, 0.3, 0.3]}], "ωB97M-V_charges_e": {"Ce": 1.59, "H₂O, on average": 0.18}, "ωB97M-V_spin_on_the_centre": 1.0, "most_positive_proton": {"on": "O", "ωB97M-V_charge_e": 0.432, "B3LYP-D4_bond_length_Å": 0.971}, "ωB97M-V_levels_eV": {"highest filled": -9.406, "lowest empty": 0.148}, "ωB97M-V_dipole_D": 0.64, "ωB97M-V_SMD_solvation_energy_kJ_per_mol": -1853.2, "B3LYP-D4_zero_point_energy_kJ_per_mol": 493.0, "symmetry_number": 8, "searched": {"relaxations by the learned potential": 528, "constitutions ranked by DFT": 22, "forms that DFT began to relax": 13}, "other_forms": [{"form": "[Ce(H₂O)₉]³⁺", "spin": "doublet", "shape": "tricapped trigonal prismatic", "donors": {"H₂O": 9}, "free_energy_above_it_with_no_outer_waters_kJ_per_mol": {"ωB97M-V": -2.5, "PBE0-D3(BJ)": 3.0, "r²SCAN-D4": -5.6, "LC-ωPBE-D3(BJ)": 4.5}}, {"form": "[Ce(H₂O)₇]³⁺", "spin": "doublet", "shape": "capped octahedral", "donors": {"H₂O": 7}, "free_energy_above_it_with_no_outer_waters_kJ_per_mol": {"ωB97M-V": 10.2, "PBE0-D3(BJ)": 6.1, "r²SCAN-D4": 14.4, "LC-ωPBE-D3(BJ)": 4.2}}], "forms_compared_with_outer_waters": {"about": "Each is from its own search, and as DFT left it. ", "forms": [{"form": "[Ce(H₂O)₈]³⁺", "spin": "doublet", "shape": "square antiprismatic", "donors": {"H₂O": 8}}, {"form": "[Ce(H₂O)₉]³⁺", "spin": "doublet", "shape": "capped square antiprismatic", "donors": {"H₂O": 9}}]}, "its_clusters_with_outer_waters": [{"hydrogen_bonds_given_to_the_outer_waters": 15, "hydrogen_bonds_taken_from_them": 6, "ωB97M-V_charge_on_them_e": 0.63, "B3LYP-D4_bonds_to_the_centre_Å": {"H₂O": [2.527, 2.54, 2.597, 2.598, 2.6, 2.601, 2.615, 2.618]}, "ωB97M-V_chemical_potential_less_that_with_no_outer_waters_kJ_per_mol": -4.1}, {"hydrogen_bonds_given_to_the_outer_waters": 15, "hydrogen_bonds_taken_from_them": 2, "ωB97M-V_charge_on_them_e": 0.85, "B3LYP-D4_bonds_to_the_centre_Å": {"H₂O": [2.527, 2.531, 2.538, 2.554, 2.568, 2.568, 2.625, 2.665]}, "ωB97M-V_chemical_potential_less_that_with_no_outer_waters_kJ_per_mol": -20.2}]}, {"species": "C₇H₅O₂⁻", "spin": "singlet", "ωB97M-V_most_negative_donor's_charge_e": -0.78, "ωB97M-V_levels_eV": {"highest filled": -9.283, "lowest empty": 1.095}, "ωB97M-V_dipole_D": 13.44, "ωB97M-V_SMD_solvation_energy_kJ_per_mol": -278.7, "B3LYP-D4_zero_point_energy_kJ_per_mol": 269.1, "symmetry_number": 2, "searched": {"relaxations by the learned potential": 132, "constitutions ranked by DFT": 1, "forms that DFT began to relax": 1}, "its_clusters_with_outer_waters": [{"hydrogen_bonds_given_to_the_outer_waters": 0, "hydrogen_bonds_taken_from_them": 4, "ωB97M-V_charge_on_them_e": -0.29, "ωB97M-V_chemical_potential_less_that_with_no_outer_waters_kJ_per_mol": -3.8}, {"hydrogen_bonds_given_to_the_outer_waters": 0, "hydrogen_bonds_taken_from_them": 4, "ωB97M-V_charge_on_them_e": -0.3, "ωB97M-V_chemical_potential_less_that_with_no_outer_waters_kJ_per_mol": -1.5}, {"hydrogen_bonds_given_to_the_outer_waters": 0, "hydrogen_bonds_taken_from_them": 4, "ωB97M-V_charge_on_them_e": -0.3, "ωB97M-V_chemical_potential_less_that_with_no_outer_waters_kJ_per_mol": -3.3}]}, {"species": "[Ce(C₇H₅O₂)(H₂O)₇]²⁺", "spin": "doublet", "spins_tried": ["doublet"], "ωB97M-V_⟨S²⟩": 0.75, "coordination_number": 9, "shape": "capped square antiprismatic", "bonds_to_the_centre": [{"donor": "carboxyl O of C₇H₅O₂", "B3LYP-D4_lengths_Å": [2.534, 2.564], "ωB97M-V_bond_orders": [0.34, 0.32]}, {"donor": "H₂O", "B3LYP-D4_lengths_Å": [2.592, 2.594, 2.605, 2.611, 2.622, 2.626, 2.626], "ωB97M-V_bond_orders": [0.3, 0.29, 0.29, 0.28, 0.28, 0.28, 0.28]}], "ωB97M-V_charges_e": {"Ce": 1.47, "C₇H₅O₂": -0.59, "H₂O, on average": 0.16}, "ωB97M-V_spin_on_the_centre": 1.01, "most_positive_proton": {"on": "O", "ωB97M-V_charge_e": 0.429, "B3LYP-D4_bond_length_Å": 0.971}, "ωB97M-V_levels_eV": {"highest filled": -9.023, "lowest empty": 0.24}, "ωB97M-V_dipole_D": 22.78, "ωB97M-V_SMD_solvation_energy_kJ_per_mol": -924.3, "B3LYP-D4_zero_point_energy_kJ_per_mol": 709.3, "symmetry_number": 1, "searched": {"relaxations by the learned potential": 624, "constitutions ranked by DFT": 78, "forms that DFT began to relax": 23}, "other_forms": [{"form": "[Ce(C₇H₅O₂)(H₂O)₈]²⁺", "spin": "doublet", "shape": "tricapped trigonal prismatic", "donors": {"carboxyl O of C₇H₅O₂": 1, "H₂O": 8}, "free_energy_above_it_with_no_outer_waters_kJ_per_mol": {"ωB97M-V": 6.7, "PBE0-D3(BJ)": 4.2, "r²SCAN-D4": 5.1, "LC-ωPBE-D3(BJ)": 9.5}}, {"form": "[Ce(C₇H₅O₂)(H₂O)₆]²⁺", "spin": "doublet", "shape": "dodecahedral", "donors": {"carboxyl O of C₇H₅O₂": 2, "H₂O": 6}, "free_energy_above_it_with_no_outer_waters_kJ_per_mol": {"ωB97M-V": 3.9, "PBE0-D3(BJ)": -1.2, "r²SCAN-D4": 6.1, "LC-ωPBE-D3(BJ)": -2.5}}], "B3LYP-D4_harmonic_wavenumbers_cm⁻¹": "26 34 38 44 55 63 71 76 87 92 95 97 102 104 111 114 118 122 126 137 144 146 152 161 177 202 207 210 212 226 234 240 256 265 302 305 308 312 317 319 352 388 391 394 409 413 416 428 436 454 486 526 628 695 704 733 846 864 870 977 1012 1017 1040 1042 1089 1154 1157 1179 1314 1370 1445 1462 1521 1529 1565 1567 1568 1570 1571 1573 1574 1639 1653 3182 3191 3199 3211 3213 3755 3756 3756 3757 3758 3761 3763 3833 3834 3836 3836 3837 3841 3842", "B3LYP-D4_atoms_Å": "Ce 0.000 0.000 0.000; O 2.004 -1.213 -1.043; C 1.783 -2.295 -0.415; C 2.636 -3.493 -0.674; C 3.673 -3.427 -1.619; C 4.465 -4.548 -1.872; C 4.228 -5.742 -1.181; C 3.197 -5.814 -0.237; C 2.403 -4.694 0.017; O 0.827 -2.358 0.424; H 3.852 -2.494 -2.156; H 5.269 -4.491 -2.610; H 4.848 -6.620 -1.380; H 3.012 -6.746 0.302; H 1.597 -4.745 0.751; O -0.413 -0.258 2.559; O -2.286 -1.122 0.486; O -1.855 1.336 -1.293; O 2.195 0.570 1.293; O 1.183 1.551 -1.709; O -0.283 2.399 1.019; O -0.700 -1.228 -2.212; H -2.313 1.982 -0.732; H -2.237 -1.863 1.112; H -1.167 0.230 2.926; H 0.045 -1.404 -2.809; H 2.330 1.510 1.494; H 2.094 1.276 -1.896; H -0.130 3.143 0.416; H 0.238 2.602 1.812; H -1.501 1.854 -2.034; H 1.244 2.487 -1.461; H -1.352 -0.749 -2.748; H 2.972 0.305 0.774; H 0.354 0.025 3.083; H -2.728 -1.482 -0.300", "forms_compared_with_outer_waters": {"about": "Each is from its own search, and as DFT left it. Their free energies are by ωB97M-V and B3LYP-D4's vibrations, since the learned potential's were in doubt here.", "forms": [{"form": "[Ce(C₇H₅O₂)(H₂O)₇]²⁺", "spin": "doublet", "shape": "tricapped trigonal prismatic", "donors": {"carboxyl O of C₇H₅O₂": 2, "H₂O": 7}, "free_energy_kJ_per_mol": 0}, {"form": "[Ce(C₇H₅O₂)(H₂O)₈]²⁺", "spin": "doublet", "shape": "tricapped trigonal prismatic", "donors": {"carboxyl O of C₇H₅O₂": 1, "H₂O": 8}, "free_energy_kJ_per_mol": 21}]}, "its_clusters_with_outer_waters": [{"hydrogen_bonds_given_to_the_outer_waters": 14, "hydrogen_bonds_taken_from_them": 7, "ωB97M-V_charge_on_them_e": 0.42, "B3LYP-D4_bonds_to_the_centre_Å": {"carboxyl O of C₇H₅O₂": [2.551, 2.636], "H₂O": [2.56, 2.591, 2.613, 2.619, 2.63, 2.658, 2.678]}, "ωB97M-V_chemical_potential_less_that_with_no_outer_waters_kJ_per_mol": -18.1}], "the_first_cluster's_B3LYP-D4_atoms_Å": "Ce 0.000 0.000 0.000; O 1.829 -1.326 -1.358; C 1.778 -2.328 -0.584; C 2.740 -3.454 -0.743; C 3.705 -3.416 -1.763; C 4.617 -4.464 -1.904; C 4.569 -5.555 -1.028; C 3.609 -5.597 -0.010; C 2.697 -4.551 0.133; O 0.912 -2.357 0.350; H 3.737 -2.562 -2.442; H 5.366 -4.430 -2.698; H 5.283 -6.375 -1.140; H 3.573 -6.449 0.673; H 1.948 -4.577 0.926; O -0.042 -0.384 2.531; O -2.211 -1.114 0.834; O -1.965 1.335 -1.237; O 2.433 0.430 0.869; O 1.043 1.614 -1.796; O -0.003 2.315 1.163; O -1.034 -1.392 -2.014; H -2.192 2.268 -1.006; H -2.009 -2.069 1.002; H -0.872 -0.058 2.944; H -0.897 -0.794 -2.783; H 2.467 1.172 1.519; H 2.019 1.511 -1.837; H 0.175 3.026 0.503; H 0.722 2.368 1.834; H -1.702 1.346 -2.180; H 0.847 2.553 -1.579; H -2.002 -1.439 -1.922; H 3.024 0.662 0.122; H 0.681 -0.260 3.187; H -2.906 -1.093 0.135; O -2.659 0.368 3.137; H -2.690 1.301 2.833; H -2.704 -0.162 2.310; O -2.440 3.011 2.119; H -1.505 2.787 1.876; H -2.375 3.670 2.828; O -0.682 0.765 -3.696; H 0.101 1.128 -3.219; H -0.580 0.999 -4.629; O -3.779 -0.704 -1.349; H -3.368 0.192 -1.363; H -4.738 -0.577 -1.398; O 0.158 4.079 -0.925; H 0.568 4.956 -0.885; H -0.816 4.218 -0.882; O -2.540 3.905 -0.480; H -3.337 4.354 -0.799; H -2.673 3.739 0.485; O -1.330 -3.686 1.122; H -0.425 -3.383 0.879; H -1.255 -4.014 2.031; O 3.619 0.648 -1.615; H 3.221 -0.247 -1.716; H 4.495 0.623 -2.027; O 2.103 -0.147 4.254; H 2.679 -0.774 3.748; H 2.053 -0.481 5.161; O 3.503 -1.595 2.405; H 3.141 -0.947 1.754; H 3.090 -2.439 2.167; O 3.805 4.227 3.711; H 4.469 4.485 3.052; H 3.349 5.055 3.933; O 2.109 2.235 2.868; H 2.146 1.526 3.547; H 2.716 2.955 3.161"}], "run_times": ["a search by a learned potential (OrbMol-v2, with a cheap continuum), with single points by B3LYP-D4 in C-PCM water in PySCF, 4 runs (3 to 39 atoms): 18 to 3,840 s each on 8 vCPUs (AMD EPYC, Intel Xeon).", "relaxation of the likeliest forms by B3LYP-D4 in C-PCM water, in PySCF, 7 runs (28 to 36 atoms): 551 to 7,375 s each on 16 vCPUs (AMD EPYC, Intel Xeon).", "a search by a learned potential (OrbMol-v2, with a cheap continuum), with single points and forces by B3LYP-D4 in C-PCM water in PySCF, 3 runs (31 to 39 atoms): 680 to 4,275 s each on 8 vCPUs (AMD EPYC, Intel Xeon).", "a search by a learned potential (OrbMol-v2, with a cheap continuum and a closed-shell stand-in for the centre), with single points by B3LYP-D4 in C-PCM water in PySCF, 2 runs (28 to 42 atoms): 506 to 3,934 s each on 8 vCPUs (AMD EPYC).", "a search by a learned potential (OrbMol-v2, with a cheap continuum and a closed-shell stand-in for the centre), with single points and forces by B3LYP-D4 in C-PCM water in PySCF (28 atoms): 740 s on 8 vCPUs (AMD EPYC).", "relaxation of the likeliest forms by B3LYP-D4 in C-PCM water, in PySCF (19 atoms): 372 s on 8 vCPUs (AMD EPYC).", "relaxation of the likeliest forms by B3LYP-D4 in C-PCM water, in PySCF, 2 runs (3 to 14 atoms): 17 to 75 s each on 4 vCPUs (AMD EPYC).", "vibrations by B3LYP-D4 in C-PCM water, in PySCF, 2 runs (3 to 14 atoms): 5 to 315 s each on 4 vCPUs (AMD EPYC).", "def2-TZVPD single points in PySCF, in four functionals in SMD water, and in ωB97M-V also in C-PCM and a vacuum, 5 runs (3 to 25 atoms): 11 to 1,155 s each on 4 vCPUs (AMD EPYC, Intel Xeon).", "def2-TZVPD single points in PySCF, in four functionals in SMD water, and in ωB97M-V also in C-PCM and a vacuum, 7 runs (28 to 33 atoms): 748 to 2,583 s each on 8 vCPUs (AMD EPYC, Intel Xeon).", "vibrations by B3LYP-D4 in C-PCM water, in PySCF, 10 runs (28 to 39 atoms): 1,016 to 2,264 s each on 32 vCPUs (AMD EPYC, Intel Xeon).", "vibrations by B3LYP-D4 in C-PCM water, in PySCF, 2 runs (22 to 25 atoms): 736 to 1,107 s each on 16 vCPUs (AMD EPYC).", "a search of outer waters by a learned potential (OrbMol-v2, with a cheap continuum), 9 runs (50 to 75 atoms): 675 to 2,177 s each on 32 vCPUs (AMD EPYC, Intel Xeon).", "relaxation with outer waters by B3LYP-D4 in C-PCM water, in PySCF, 12 runs (61 to 75 atoms): 1,302 to 7,625 s each on 32 vCPUs (AMD EPYC, Intel Xeon).", "a search of outer waters by a learned potential (OrbMol-v2, with a cheap continuum), with a closed-shell stand-in for the centre, 6 runs (61 to 75 atoms): 1,698 to 3,255 s each on 32 vCPUs (AMD EPYC).", "def2-TZVPD single points in PySCF, in three functionals in SMD water, 4 runs (61 to 64 atoms): 1,321 to 1,954 s each on 32 vCPUs (AMD EPYC, Intel Xeon).", "vibrations with outer waters by B3LYP-D4 in C-PCM water, in PySCF, 36 runs (50 to 75 atoms): 1,097 to 8,724 s each on 32 vCPUs (AMD EPYC, Intel Xeon).", "relaxation with outer waters by B3LYP-D4 in C-PCM water, in PySCF, 3 runs (50 atoms): 441 to 762 s each on 16 vCPUs (AMD EPYC, Intel Xeon).", "def2-TZVPD single points in PySCF, in three functionals in SMD water, 3 runs (50 atoms): 773 to 998 s each on 16 vCPUs (AMD EPYC).", "relaxation of the likeliest forms by B3LYP-D4 in C-PCM water, in PySCF, 2 runs (39 to 42 atoms): 2,681 to 3,635 s each on 32 vCPUs (AMD EPYC).", "a search by a learned potential, with no result as it passed its time limit: 5,404 s on 8 vCPUs (Intel Xeon).", "a search by a learned potential (OrbMol-v2, with a cheap continuum and a closed-shell stand-in for the centre), with single points and forces by B3LYP-D4 in C-PCM water in PySCF (39 atoms): 3,130 s on 32 vCPUs (AMD EPYC).", "def2-TZVPD single points in PySCF, in four functionals in SMD water, and in ωB97M-V also in C-PCM and a vacuum, 5 runs (36 to 39 atoms): 1,408 to 2,170 s each on 16 vCPUs (AMD EPYC, Intel Xeon).", "def2-TZVPD single points in PySCF, in three functionals in SMD water, 2 runs (72 to 75 atoms): 2,029 to 2,487 s each on 60 vCPUs (AMD EPYC, Intel Xeon)."]}